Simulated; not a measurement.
{"formula": "Sc5Cu4In", "space_group": "P4/mmm", "property": "relaxed structure and formation energy", "method": {"name": "r²SCAN", "program": "dft", "known_error": "On alloys and other crystals with few anions or none in our tests, it missed measured formation enthalpies by 0.05 eV per atom and volumes by 1.5% on average. Its competing phases and elements may have used any of our builds. Put on one zero, their energies agreed within 0.13 meV per atom in nine of ten, but about one magnetic run in fifty ended in another state."}, "notes": ["A learned potential took the relaxation's first steps, and DFT finished it. No distortion of lower symmetry was looked for, except any that an order of spins or orbitals brings, so the crystal may be unstable against one.", "The hull is built from a list of measured and predicted phases of these elements, in the same method. Most of those were relaxed by a learned potential and then loosely by DFT, which in a few left the potential's cell as it was.", "In our tests the cohesive energies of 22 transition metals missed by 0.4 eV per atom on average, and a compound carries its elements' errors in proportion.", "The states at the Fermi level are averaged over about 0.1 eV.", "A label such as Sc1 counts that element's sites, in the structure's order.", "The formation energy is relative to hcp Sc (ferromagnetic in r²SCAN, unlike the real metal; the moments lower that metal by about 40 meV per Sc atom), fcc Cu and tetragonal In.", "Our list of phases has no other structure of this formula, so none was compared."], "values": {"formation_energy_eV_per_atom": -0.324, "energy_above_hull_meV_per_atom": 14, "cohesive_energy_eV_per_atom": 4.14, "band_gap_eV": 0.0, "states_at_fermi_level_per_eV_per_atom": 0.66, "unenhanced_sommerfeld_coefficient_mJ_per_K2_per_mol_of_atoms": 1.55, "density_g_per_cm3": 5.47, "volume_Å3_per_atom": 18.04, "magnetic_order": "none", "dimensions_of_bonding": 3, "is_polar": false, "nearest_neighbours_Å": {"Sc–Cu": 2.8, "Sc–In": 3.12}, "neighbours": {"Sc1": "8 Cu at 2.80 Å and 6 Sc (2 at 3.22 and 4 at 3.26 Å)", "Sc2": "8 Cu (4 at 2.80 and 4 at 2.81 Å) and 6 Sc (1 at 3.19, 1 at 3.22 and 4 at 3.26 Å)", "Sc3": "4 Cu at 2.80 Å, 4 In at 3.12 Å and 5 Sc (1 at 3.19 and 4 at 3.26 Å)", "Cu1": "8 Sc (4 at 2.80 and 4 at 2.81 Å) and 6 Cu (1 at 3.20, 1 at 3.22 and 4 at 3.26 Å)", "Cu2": "8 Sc at 2.80 Å and 5 Cu (1 at 3.22 and 4 at 3.26 Å)", "In": "8 Sc at 3.12 Å and 4 In at 3.26 Å"}, "shortest_distances_of_other_pairs_Å": {"Cu–In": 3.69}, "lowest_mixture_of_other_formulas": [{"formula": "ScCu", "space_group": "Pm-3m", "share_of_atoms": 0.6, "formation_energy_eV_per_atom": -0.27, "structure_is_from": "the Materials Project"}, {"formula": "Sc2Cu2In", "space_group": "P4/mbm", "share_of_atoms": 0.25, "formation_energy_eV_per_atom": -0.419, "structure_is_from": "the Materials Project"}, {"formula": "Sc2In", "space_group": "P6_3/mmc", "share_of_atoms": 0.15, "formation_energy_eV_per_atom": -0.477, "structure_is_from": "the Materials Project"}], "energy_above_that_mixture_meV_per_atom": 14}, "structure": {"cell": {"a": 3.256, "c": 17.023}, "sites": [["Sc", "1a", 0, 0, 0], ["Sc", "2g", 0, 0, 0.1891], ["Sc", "2g", 0, 0, 0.3767], ["Cu", "2h", 0.5, 0.5, 0.0941], ["Cu", "2h", 0.5, 0.5, 0.2831], ["In", "1d", 0.5, 0.5, 0.5]], "relaxed_in": "r²SCAN", "before_relaxation": {"source": "a calculated one from the Alexandria database", "space_group": "P4/mmm", "cell": {"a": 3.267, "c": 17.206}, "sites": [["Sc", "1a", 0, 0, 0], ["Sc", "2g", 0, 0, 0.1897], ["Sc", "2g", 0, 0, 0.3784], ["Cu", "2h", 0.5, 0.5, 0.0948], ["Cu", "2h", 0.5, 0.5, 0.2844], ["In", "1d", 0.5, 0.5, 0.5]]}}, "notes_on_the_results": {"notes": ["The relaxed crystal is itself among the listed phases, one from Alexandria.", "No lower state came from starting with parallel or opposed spins."]}, "run_times": {"relaxation_and_ground_state": ["The learned potential PET-MAD, first guess at the structure, which DFT may not use (10 atoms): 12 s on 4 vCPUs (AMD EPYC).", "r²SCAN single point, 8 runs (10 atoms): from 11 s (196 k-points, light settings) to 30 s (196 k-points, spin-polarised, light settings) on 4 vCPUs (AMD EPYC), summing to 2.5 min.", "r²SCAN single point, 4 runs (20 atoms, spin-polarised, light settings): from 13 s (128 k-points) to 18 s (98 k-points) on 16 vCPUs (AMD EPYC), summing to 63 s.", "r²SCAN relaxation (10 atoms, 256 k-points, 5 steps): 8 s on 16 vCPUs (AMD EPYC).", "r²SCAN single point with band energies (10 atoms, 288 k-points, bands at 141 k-points): 11 s on 16 vCPUs (AMD EPYC).", "Together these used 33 vCPU-minutes."]}}